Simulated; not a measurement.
{"formula": "Nb14FeIr", "space_group": "P4/mmm", "property": "magnetic ordering temperature, exchange couplings and magnons", "method": {"name": "r²SCAN linear response, with a classical Monte Carlo", "program": "The DFT code and UppASD 6.0.2"}, "notes": ["The spins are turned slightly, with all the electrons free to relax, and the energy is mapped on E = −Σ J e·e over pairs of unit vectors, so a positive J favours parallel spins.", "The Curie–Weiss temperature is much rougher than an ordering temperature, and can have the wrong sign where couplings compete.", "A coupling's neighbours are the number of such pairs that an atom of its first site has, on average.", "An element's sites are numbered as they come in the structure.", "The values leave out spin–orbit coupling.", "The remaining notes are on the crystal's structure and ground state.", "r²SCAN puts the magnetic metals Cr, Fe and Co too low in energy beside many of their compounds, so one that has been made can seem unstable, most of all where that element is among its competing phases.", "r²SCAN can give a metal moments that are too large, or that the real one lacks, and can choose the wrong order."], "caution": "Some of these results are doubtful; see the notes after them.", "values": {"curie_temperature_K": 237, "mean_field_temperature_K": 310, "curie_weiss_temperature_K": 310, "model_keeps_the_order": true, "magnon_bandwidth_meV": 142, "mean_spins_by_hirshfeld_partitioning_μB": {"Fe": 2.18}, "chief_couplings": [{"pair": "Fe–Fe", "distance_Å": 6.5, "neighbours": 4, "J_meV": 6.1}, {"pair": "Fe–Fe", "distance_Å": 6.54, "neighbours": 2, "J_meV": 20.6}, {"pair": "Fe–Fe", "distance_Å": 9.19, "neighbours": 4, "J_meV": 0.6}, {"pair": "Fe–Fe", "distance_Å": 9.22, "neighbours": 8, "J_meV": -0.33}, {"pair": "Fe–Fe", "distance_Å": 11.28, "neighbours": 8, "J_meV": 1.3}]}, "structure": {"cell": {"a": 6.497, "c": 6.539}, "sites": [["Nb", "1a", 0, 0, 0], ["Nb", "1c", 0.5, 0.5, 0], ["Nb", "2e", 0, 0.5, 0.5], ["Nb", "2f", 0, 0.5, 0], ["Nb", "8r", 0.2492, 0.2492, 0.2547], ["Fe", "1b", 0, 0, 0.5], ["Ir", "1d", 0.5, 0.5, 0.5]], "relaxed_in": "r²SCAN", "starting_structure": "a calculated one from the Alexandria database"}, "ground_state": {"method": "r²SCAN", "program": "dft", "energy_above_hull_meV_per_atom": 29, "magnetic_order": "ferromagnetic"}, "notes_on_the_results": {"notes": ["In this calculation it is a metal. The moments on Nb2 (0.13 μB) and Nb5 (0.15 μB) count as induced, and not as spins. Induced moments are by Hirshfeld's partitioning. The spins of Fe are given the atoms' own moments, by Hirshfeld's partitioning, since the DFT code's figure for the moment that turns with each is much smaller, or of the other sign. The magnons depend on that choice, and are rough.", "All of one atom's couplings add up to: Fe +80.1 meV. The model fades them out between 12 and 24 Å, and each sum is of the faded ones, though the chief couplings are given whole.", "In the model this order is stable against every small turn, so no spiral, canting or other order lies lower.", "The magnons are from linear spin-wave theory without anisotropy, and the stiffness D of ħω = Dq² is 2260 meV Å², the geometric mean of three principal values that run from 1900 to 3100. That is an exchange stiffness A of 2.4 pJ/m. The stiffness is for the crystal's own net moment, which is 0.34 times the sum of the model's spins. With the two so far apart, neither stiffness is given as a value. The higher magnons would be broadened by the electrons' spin flips.", "The response is on a k-mesh of 384 points, with a smearing of 0.1 eV.", "A metal's distant couplings converge slowly. In our test on 142 metals of up to 16 atoms, by the force theorem, a k-mesh 1.5 times as fine, with the couplings faded out by 36 Å, changed the mean-field temperature by a median 1%. It changed those stiffnesses and magnon speeds that we would give as values by a median 3%, and one in ten by over 14%, and it reversed the order's stability against small turns in 9 of the metals."]}, "run_times": {"this_property": ["r²SCAN single point (16 atoms, 54 k-points, spin-polarised, light settings): 30 s on 4 vCPUs (Intel Xeon).", "r²SCAN single point with exchange couplings (16 atoms, 384 k-points, spin-polarised): 11 min on 16 vCPUs (Intel Xeon).", "UppASD, classical Heisenberg Monte Carlo temperature scan with the model's ground state and spin waves (1 spin and 101 couplings per cell, supercells of some thousands of spins): 2.2 min on 2 vCPUs (AMD EPYC).", "Together these used 3.0 vCPU-hours."]}}